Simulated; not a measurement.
{"formula": "Y2TiNbSi2", "space_group": "P-4m2", "property": "phonon-limited electrical resistivity", "method": {"name": "An attempt at harmonic phonons and their coupling to the electrons by linear response in r²SCAN, without spin–orbit coupling, and then at the Boltzmann equation, whose result our own script scales to the converged plasma energy", "program": "dft", "known_error": "In our tests it gave 0.35 to 1.6 times the measured resistivities of 37 compounds, and typically 0.85 times."}, "notes": ["The remaining notes are on the crystal's structure and ground state.", "r²SCAN can give a metal moments that are too large, or that the real one lacks, and can choose the wrong order."], "structure": {"cell": {"a": 4.004, "c": 7.738}, "sites": [["Y", "2g", 0, 0.5, 0.3481], ["Ti", "1a", 0, 0, 0], ["Nb", "1b", 0.5, 0.5, 0], ["Si", "2g", 0, 0.5, 0.764]], "relaxed_in": "r²SCAN", "starting_structure": "a calculated one from the Open Quantum Materials Database"}, "values": {"resistivity_300K_microohm_cm": null}, "ground_state": {"method": "r²SCAN", "program": "dft", "energy_above_hull_meV_per_atom": 8, "magnetic_order": "antiferromagnetic"}, "notes_on_the_results": {"notes": ["No value is given. The ground state has moments, which a run in PBEsol didn't keep, and this calculation is of the crystal without them.", "Its Fermi surface has features that are too fine for the mesh. There were 3 runs, in which the phonons' mesh, the k-points and the Fermi surface's mesh stood for supercells of the following widths. At 11, 33 and 89 Å, the Fermi surface wasn't well resolved, and λ was 0.30. At 11, 33 and 133 Å, the same happened. At 11, 33 and 178 Å, the same happened. No larger mesh was tried, by our limits on a calculation's memory and time. The run's numbers follow all the same. They may be far off.", "The DFT code relaxed the crystal again in r²SCAN, where its volume is 0.1% larger. Linear response gave its harmonic phonons and their coupling to the electrons, on a mesh that stands for a supercell 11 Å wide. The electrons' smearing of 0.4 eV, with which the phonons were calculated, can hide a weak charge-density wave. For the sums over the Fermi surface, the phonons and their coupling were interpolated onto a much denser mesh.", "By the Boltzmann equation, phonons give a perfect crystal 75.0 μΩ cm at 300 K, as the inverse of its mean conductivity. It is 62.1 in the plane of a and b, and 128 along c.", "Carriers, in r²SCAN: a plasma energy of 2.34 eV, 0.62 states per eV per atom at the Fermi level, and a root mean square speed of 0.27 × 10⁶ m/s. The plasma energy is a root mean square over directions. It is 2.53 in the plane of a and b, and 1.89 along c.", "Scattering: λ = 0.30, and λ_tr = 0.33 with each collision counted by how much it turns the current. Half of λ_tr comes from phonons under 17.6 meV. The lifetime, by Drude's formula, is 11.9 fs.", "In μΩ cm, the resistivity is 1207 λ_tr over the square of the plasma energy in eV, times 0.94 for how fully 300 K excites the phonons, and times 1.09 for the rest: the current favours the states that scatter least, and the bands change within kT of the Fermi level. With only the temperature and the phonons' excitation changed, as in Ziman's formula, it rises by 0.373% per K at 300 K, and falls to 10.3 μΩ cm at 77 K, where that formula errs high. Half of the resistivity at 77 K comes from phonons under 16.3 meV.", "The mean free path, weighted by the current, is 3.76 nm. A square wire 8 nm wide along a, the best of three directions at right angles, would have 84.0 μΩ cm, if its walls scatter every electron diffusely. Wires in other directions may differ: in our two tests on cubic metals, they gave up to 7% more in NiAl, and about twice as much in ReO₃.", "By Drude's formula, the resistivity is scaled from the plasma energy on the Fermi surface's mesh to the converged one. The mean free path isn't scaled, and its change with the mesh isn't given. With an eighth of the points on the mesh for the Fermi surface, the resistivity comes out within 1%, and the wire's differs by under 1%. The density of states on the mesh for the Fermi surface is 11% below the converged one, so λ is probably about as much too low. The figure that is given for the states at the Fermi level is the converged one, and not the mesh's. These numbers are from the run at 11, 33 and 178 Å. At q = (0, 0, 0.5), q = (0.5, 0, 0.5) and q = (0.5, 0.5, 0.5) in the reciprocal axes of the cell that is given, where a distortion would double the primitive cell, the phonons are merely interpolated, so an instability there could be missed."]}, "run_times": {"this_property": ["r²SCAN single point, 2 runs (6 atoms): 5 s (64 k-points) and 13 s (720 k-points) on 4 vCPUs (Intel Xeon).", "r²SCAN relaxation (6 atoms, 294 k-points, 5 steps): 13 s on 4 vCPUs (Intel Xeon).", "r²SCAN DFPT electron–phonon coupling with its ground state, Boltzmann resistivity and Eliashberg equations (6 atoms, 216 k-points, 8-point q-mesh, 4,096-point fine k- and q-mesh): 34 min on 16 vCPUs (Intel Xeon).", "r²SCAN DFPT electron–phonon coupling with its ground state, Boltzmann resistivity and Eliashberg equations, 2 runs (6 atoms, 216 k-points, 8-point q-mesh): 15 min (13,824-point fine k- and q-mesh) and 18 min (32,768-point fine k- and q-mesh) on 60 vCPUs (Intel Xeon).", "Together these used 42 vCPU-hours."]}}